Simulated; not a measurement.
{"material": "amorphous Hf₀.₇Ta₀.₃O₂.₁₅ on SiGe₃", "family": "amorphous insulators on silicon, germanium and other cubic channels", "design": {"channel": "SiGe3", "host": "Hf", "guest": "Ta", "share": 0.3, "nitrogen": 0}, "what": "one periodic stack of amorphous Hf₀.₇Ta₀.₃O₂.₁₅ and SiGe₃(001), with two interfaces", "formula": "Hf28Ta12Ge64O102Si24", "method": "A stack is periodic, with two abrupt interfaces on SiGe₃(001), and has no native oxide, interlayer, hydrogen or fixed charge. The insulator has just enough extra anions to take the electrons of the faces' cut bonds. The channel is an unstrained, ordered cell of eight atoms, and not a random alloy. The insulator was melted and quenched between the faces by the learned potential PET-MAD, with every mass set to 25 u, under restraints that keep the channel whole, its back bonds free of anions, the anions apart and the film unpolarised. Then r²SCAN relaxed it for up to about eight steps at one k-point, with the channel's inner planes held, and lined up the two sides by the potentials at their atoms. The insulator's edges are medians over 6 cells of the glass alone, which PET-MAD quenched and r²SCAN relaxed. They are from PBE0 with 1/ε∞ of exact exchange, in one snapshot of PET-MAD's zero-point and 300 K vibrations. The channel's edges are HSE06's at r²SCAN's lattice, with the valence edge raised as spin–orbit coupling raises r²SCAN's. The code is our DFT code, but for the channel's lattice and spin–orbit shift and the glass's ε∞, which are VASP's.", "check_against_measurements": {"summary": "This method failed its check, against internal photoemission from one group on 12 channels and photoemission from seven groups on silicon. Between channels, a change in the insulator's conduction edge over the channel's valence edge was 0.68 eV off (root mean square), where 0.5 was allowed and predicting no change gives 0.70. A change of insulator was 0.69 eV off for electrons, against 0.64, and 0.87 for holes, against 0.92. Without silica, both were about twice as far off as predicting no change. Against internal photoemission, the conduction edges of insulators other than silica lay 0.5 eV too low on silicon, on average, and 0.5 eV too high on germanium. Barriers for holes were 0.7 eV too high on average, and Al₂O₃'s and HfO₂'s on silicon 0.9 to 2.3 eV too high. Nine of the alloy channels weren't compared, SiGe among them. The channel's gap, which the barrier for electrons subtracts, is unchecked, as are the density, the permittivity and the bonds.", "properties": {}}, "caveats": ["The potential feels no long-range field, and it sets where the ions near the interface end up, and so the interface's dipole. Melting eight pairs again in r²SCAN moved their mean barriers by up to 0.7 eV, and the standard errors leave that out.", "A stack has a gap if r²SCAN gives it over 0.3 eV at its one k-point. The others are averaged in, and the mean is unsound if they are the majority.", "By our own rule, a cell is partly crystallised if its cations' strongest Bragg peak is over half a perfect crystal's. Glassy ones have 0.15 to 0.4 of it, and some lie between.", "The hybrid's gaps of these glasses can miss those of real films by about 2 eV either way. Silica's is 9.9 eV against a measured 8.9 (Afanas'ev and Stesmans, 2000)."], "this_stack": {"electron_barrier_ev": 1.115, "hole_barrier_ev": 3.816, "r2scan_gap_at_one_k_point_ev": 1.161}, "mean_of_all_stacks": {"electron_barrier_ev": 1.61, "hole_barrier_ev": 3.33, "percent_with_a_gap": 90.0}, "partly_crystallised": false, "strongest_bragg_peak_of_the_cations": 0.245, "mean_atom_of_the_channel_faces": {"bonds_to_insulator_anions": 2.125, "bonds_to_insulator_cations": 0.0, "bonds_along_the_face": 0.0, "share_with_under_four_bonds": 0.0}, "largest_force_left_ev_angstrom": 0.074, "quench_ps": 13.8, "structure_from_learned_potential": {"lattice_angstrom": [[11.229, 0.0, 0.0], [0.0, 11.229, 0.0], [0.0, 0.0, 34.06]], "sites_fractional": [["Ge", 0.9657, 0.9737, 0.4138], ["Ge", 0.2705, 0.2688, 0.4075], ["Ge", 0.0429, 0.5183, 0.4109], ["Ge", 0.2297, 0.753, 0.4132], ["Ge", 0.5455, 0.0224, 0.4061], ["Ge", 0.7421, 0.232, 0.4061], ["Ge", 0.5064, 0.4682, 0.417], ["Ge", 0.7702, 0.7529, 0.4059], ["Ge", 0.3794, 0.1181, 0.3705], ["Ge", 0.3822, 0.6273, 0.378], ["Ge", 0.8745, 0.1132, 0.3669], ["Ge", 0.8882, 0.6153, 0.3692], ["Si", 0.1435, 0.3858, 0.3663], ["Si", 0.1193, 0.8819, 0.3708], ["Si", 0.6322, 0.375, 0.3681], ["Si", 0.6428, 0.8774, 0.366], ["Si", 0.2479, 0.9993, 0.3308], ["Si", 0.262, 0.5109, 0.3296], ["Si", 0.753, 0.0001, 0.3257], ["Si", 0.7531, 0.5003, 0.3298], ["Ge", 0.0053, 0.2537, 0.331], ["Ge", 0.0039, 0.7523, 0.3294], ["Ge", 0.501, 0.2509, 0.3297], ["Ge", 0.5028, 0.7516, 0.3322], ["Ge", 0.1264, 0.1236, 0.2885], ["Ge", 0.3736, 0.3764, 0.2885], ["Ge", 0.1264, 0.6236, 0.2885], ["Ge", 0.3736, 0.8764, 0.2885], ["Ge", 0.6264, 0.1236, 0.2885], ["Ge", 0.8736, 0.3764, 0.2885], ["Ge", 0.6264, 0.6236, 0.2885], ["Ge", 0.8736, 0.8764, 0.2885], ["Ge", 0.0014, 0.9986, 0.2463], ["Ge", 0.2486, 0.2514, 0.2463], ["Ge", 0.0014, 0.4986, 0.2463], ["Ge", 0.2486, 0.7514, 0.2463], ["Ge", 0.5014, 0.9986, 0.2463], ["Ge", 0.7486, 0.2514, 0.2463], ["Ge", 0.5014, 0.4986, 0.2463], ["Ge", 0.7486, 0.7514, 0.2463], ["Ge", 0.3736, 0.1236, 0.2051], ["Ge", 0.3736, 0.6236, 0.2051], ["Ge", 0.8736, 0.1236, 0.2051], ["Ge", 0.8736, 0.6236, 0.2051], ["Si", 0.1264, 0.3764, 0.2051], ["Si", 0.1264, 0.8764, 0.2051], ["Si", 0.6264, 0.3764, 0.2051], ["Si", 0.6264, 0.8764, 0.2051], ["Si", 0.2486, 0.9986, 0.1648], ["Si", 0.2486, 0.4986, 0.1648], ["Si", 0.7486, 0.9986, 0.1648], ["Si", 0.7486, 0.4986, 0.1648], ["Ge", 0.0014, 0.2514, 0.1648], ["Ge", 0.0014, 0.7514, 0.1648], ["Ge", 0.5014, 0.2514, 0.1648], ["Ge", 0.5014, 0.7514, 0.1648], ["Ge", 0.1264, 0.1236, 0.1236], ["Ge", 0.3736, 0.3764, 0.1236], ["Ge", 0.1264, 0.6236, 0.1236], ["Ge", 0.3736, 0.8764, 0.1236], ["Ge", 0.6264, 0.1236, 0.1236], ["Ge", 0.8736, 0.3764, 0.1236], ["Ge", 0.6264, 0.6236, 0.1236], ["Ge", 0.8736, 0.8764, 0.1236], ["Ge", 0.9974, 0.0045, 0.0824], ["Ge", 0.2525, 0.2517, 0.0795], ["Ge", 0.9942, 0.506, 0.0808], ["Ge", 0.2443, 0.7524, 0.0808], ["Ge", 0.4956, 0.0009, 0.0794], ["Ge", 0.7471, 0.2604, 0.081], ["Ge", 0.5066, 0.4905, 0.0785], ["Ge", 0.7386, 0.7614, 0.0825], ["Ge", 0.3722, 0.1185, 0.0332], ["Ge", 0.3613, 0.6076, 0.0425], ["Ge", 0.8512, 0.1135, 0.0422], ["Ge", 0.8599, 0.6396, 0.0406], ["Si", 0.1227, 0.3813, 0.0421], ["Si", 0.1383, 0.9018, 0.0419], ["Si", 0.6446, 0.3816, 0.032], ["Si", 0.6152, 0.8768, 0.0378], ["Si", 0.2274, 0.0605, 0.9808], ["Si", 0.2293, 0.5041, 0.9979], ["Si", 0.7213, 0.9617, 0.9844], ["Si", 0.7225, 0.5609, 0.9922], ["Ge", 0.9987, 0.2403, 0.0077], ["Ge", 0.9748, 0.8061, 0.0073], ["Ge", 0.5512, 0.2104, 0.9934], ["Ge", 0.4846, 0.7304, 0.0015], ["O", 0.817, 0.2199, 0.7726], ["O", 0.7227, 0.1326, 0.6654], ["O", 0.5825, 0.257, 0.5347], ["O", 0.5941, 0.6227, 0.9841], ["O", 0.3923, 0.1314, 0.4809], ["O", 0.8093, 0.5928, 0.9555], ["O", 0.3118, 0.4254, 0.8796], ["O", 0.2999, 0.1391, 0.9491], ["O", 0.776, 0.4862, 0.828], ["O", 0.704, 0.748, 0.8109], ["O", 0.0867, 0.1194, 0.9804], ["Ta", 0.1479, 0.42, 0.6293], ["Ta", 0.7301, 0.5582, 0.6955], ["O", 0.8894, 0.785, 0.7574], ["O", 0.4113, 0.6158, 0.7347], ["Ta", 0.1872, 0.9346, 0.7169], ["O", 0.5906, 0.1288, 0.7243], ["Hf", 0.7991, 0.4013, 0.78], ["O", 0.2326, 0.1318, 0.83], ["O", 0.9882, 0.06, 0.4556], ["O", 0.9063, 0.1387, 0.9204], ["O", 0.7669, 0.3526, 0.9118], ["O", 0.8371, 0.2811, 0.4429], ["O", 0.1641, 0.8395, 0.8223], ["O", 0.3289, 0.826, 0.7125], ["Ta", 0.9288, 0.3195, 0.9125], ["O", 0.9192, 0.9356, 0.8219], ["Hf", 0.4822, 0.4922, 0.6318], ["O", 0.7453, 0.4362, 0.5318], ["O", 0.6213, 0.148, 0.4285], ["O", 0.7266, 0.0238, 0.8144], ["O", 0.2633, 0.8469, 0.4531], ["Hf", 0.2996, 0.2964, 0.9228], ["Hf", 0.8205, 0.7461, 0.9231], ["O", 0.1326, 0.2625, 0.8995], ["O", 0.2848, 0.0613, 0.7332], ["O", 0.7017, 0.6898, 0.8884], ["O", 0.1711, 0.5473, 0.5091], ["O", 0.5338, 0.9029, 0.6887], ["O", 0.1308, 0.6383, 0.4286], ["O", 0.6561, 0.0905, 0.9736], ["Hf", 0.2696, 0.6527, 0.6999], ["O", 0.1644, 0.616, 0.9761], ["O", 0.3818, 0.765, 0.9621], ["O", 0.1678, 0.5543, 0.739], ["O", 0.1694, 0.2243, 0.4428], ["O", 0.9937, 0.4563, 0.8879], ["O", 0.4164, 0.1823, 0.672], ["O", 0.5094, 0.286, 0.9474], ["Hf", 0.087, 0.5788, 0.8548], ["O", 0.1138, 0.457, 0.5762], ["Hf", 0.4889, 0.789, 0.7405], ["Hf", 0.0146, 0.479, 0.5134], ["O", 0.3768, 0.9359, 0.8666], ["O", 0.8671, 0.8582, 0.4296], ["O", 0.5665, 0.3228, 0.6245], ["Hf", 0.6478, 0.6, 0.8438], ["O", 0.0211, 0.6345, 0.8056], ["O", 0.1738, 0.021, 0.6709], ["Hf", 0.2837, 0.4984, 0.5497], ["O", 0.5248, 0.5586, 0.8001], ["O", 0.1933, 0.2608, 0.6442], ["Hf", 0.506, 0.7466, 0.5504], ["Ta", 0.7785, 0.8707, 0.7859], ["O", 0.6308, 0.6915, 0.7113], ["O", 0.3677, 0.6465, 0.5577], ["O", 0.8168, 0.016, 0.7373], ["Hf", 0.8215, 0.0694, 0.8659], ["Hf", 0.9991, 0.9953, 0.9395], ["O", 0.0218, 0.4308, 0.4535], ["O", 0.1971, 0.7217, 0.8902], ["O", 0.7906, 0.2928, 0.599], ["O", 0.5505, 0.4392, 0.865], ["O", 0.118, 0.7635, 0.7156], ["Hf", 0.378, 0.9564, 0.4797], ["Hf", 0.4725, 0.2854, 0.4888], ["O", 0.8755, 0.9584, 0.9861], ["Hf", 0.6372, 0.1456, 0.7794], ["O", 0.7436, 0.8709, 0.6644], ["O", 0.0582, 0.2264, 0.7783], ["Hf", 0.0019, 0.6472, 0.7471], ["O", 0.6907, 0.5001, 0.7468], ["O", 0.5757, 0.8064, 0.5986], ["Ta", 0.6883, 0.9864, 0.6976], ["Hf", 0.8564, 0.2774, 0.6521], ["O", 0.6715, 0.1545, 0.8743], ["Hf", 0.5794, 0.2559, 0.6781], ["O", 0.8887, 0.5898, 0.4974], ["O", 0.9634, 0.3334, 0.9655], ["O", 0.9671, 0.7149, 0.8769], ["O", 0.3638, 0.3757, 0.519], ["O", 0.9246, 0.2185, 0.853], ["O", 0.6981, 0.6482, 0.4358], ["Hf", 0.1468, 0.3969, 0.7646], ["O", 0.4252, 0.2136, 0.8808], ["O", 0.1235, 0.4071, 0.824], ["Ta", 0.3825, 0.0894, 0.8468], ["O", 0.0843, 0.9822, 0.8858], ["O", 0.64, 0.9013, 0.752], ["O", 0.6066, 0.3204, 0.7788], ["O", 0.3476, 0.4135, 0.7881], ["Hf", 0.3313, 0.7777, 0.8409], ["O", 0.5779, 0.4406, 0.4642], ["O", 0.6587, 0.587, 0.645], ["O", 0.4537, 0.6542, 0.8608], ["O", 0.5108, 0.9267, 0.4452], ["O", 0.0038, 0.3009, 0.5157], ["O", 0.2798, 0.4105, 0.9657], ["Ta", 0.0328, 0.8582, 0.854], ["Hf", 0.4936, 0.4569, 0.7546], ["Ta", 0.951, 0.1314, 0.7459], ["O", 0.1831, 0.5545, 0.6593], ["O", 0.8826, 0.6089, 0.701], ["O", 0.7065, 0.8528, 0.9531], ["O", 0.5078, 0.4181, 0.6941], ["O", 0.3242, 0.4413, 0.6095], ["O", 0.7449, 0.3761, 0.6827], ["O", 0.1851, 0.9412, 0.9553], ["Hf", 0.0974, 0.2418, 0.842], ["O", 0.3962, 0.3485, 0.4311], ["Hf", 0.7175, 0.5642, 0.4886], ["O", 0.4336, 0.8875, 0.5273], ["Ta", 0.6581, 0.3588, 0.5699], ["O", 0.8675, 0.9212, 0.8984], ["O", 0.6274, 0.6811, 0.5163], ["Hf", 0.2132, 0.7607, 0.9466], ["Ta", 0.3897, 0.5039, 0.8392], ["Ta", 0.2615, 0.1749, 0.6877], ["O", 0.2563, 0.6061, 0.8277], ["O", 0.5582, 0.4977, 0.5788], ["Hf", 0.6012, 0.2991, 0.8973], ["O", 0.0043, 0.799, 0.9533], ["O", 0.9884, 0.3902, 0.6448], ["O", 0.9603, 0.1921, 0.6968], ["O", 0.0531, 0.9954, 0.7453], ["Hf", 0.0018, 0.239, 0.4633], ["O", 0.2269, 0.3013, 0.7219], ["O", 0.482, 0.1012, 0.8045], ["O", 0.4161, 0.8143, 0.7918], ["O", 0.4281, 0.6551, 0.656], ["Hf", 0.5877, 0.7626, 0.6526], ["O", 0.962, 0.4514, 0.758]]}, "structure_after_r2scan": {"lattice_angstrom": [[11.229, 0.0, 0.0], [0.0, 11.229, 0.0], [0.0, 0.0, 34.06]], "sites_fractional": [["Ge", 0.9641, 0.9714, 0.4142], ["Ge", 0.2626, 0.2658, 0.4063], ["Ge", 0.0377, 0.5174, 0.4103], ["Ge", 0.2232, 0.7458, 0.4121], ["Ge", 0.5391, 0.0222, 0.4085], ["Ge", 0.7325, 0.2303, 0.4075], ["Ge", 0.4979, 0.4627, 0.4155], ["Ge", 0.7681, 0.7545, 0.4086], ["Ge", 0.3734, 0.1136, 0.3714], ["Ge", 0.379, 0.6252, 0.3785], ["Ge", 0.8682, 0.1116, 0.3686], ["Ge", 0.8808, 0.6155, 0.3703], ["Si", 0.1392, 0.3856, 0.366], ["Si", 0.1163, 0.8783, 0.3709], ["Si", 0.6286, 0.3733, 0.3682], ["Si", 0.6398, 0.8783, 0.3685], ["Si", 0.245, 0.9957, 0.3303], ["Si", 0.2602, 0.5093, 0.3292], ["Si", 0.7505, 0.9974, 0.3262], ["Si", 0.7507, 0.4989, 0.3295], ["Ge", 0.0016, 0.2513, 0.3311], ["Ge", 0.0002, 0.7496, 0.3294], ["Ge", 0.4979, 0.2474, 0.3298], ["Ge", 0.5019, 0.7512, 0.3326], ["Ge", 0.1264, 0.1236, 0.2885], ["Ge", 0.3736, 0.3764, 0.2885], ["Ge", 0.1264, 0.6236, 0.2885], ["Ge", 0.3736, 0.8764, 0.2885], ["Ge", 0.6264, 0.1236, 0.2885], ["Ge", 0.8736, 0.3764, 0.2885], ["Ge", 0.6264, 0.6236, 0.2885], ["Ge", 0.8736, 0.8764, 0.2885], ["Ge", 0.0014, 0.9986, 0.2463], ["Ge", 0.2486, 0.2514, 0.2463], ["Ge", 0.0014, 0.4986, 0.2463], ["Ge", 0.2486, 0.7514, 0.2463], ["Ge", 0.5014, 0.9986, 0.2463], ["Ge", 0.7486, 0.2514, 0.2463], ["Ge", 0.5014, 0.4986, 0.2463], ["Ge", 0.7486, 0.7514, 0.2463], ["Ge", 0.3736, 0.1236, 0.2051], ["Ge", 0.3736, 0.6236, 0.2051], ["Ge", 0.8736, 0.1236, 0.2051], ["Ge", 0.8736, 0.6236, 0.2051], ["Si", 0.1264, 0.3764, 0.2051], ["Si", 0.1264, 0.8764, 0.2051], ["Si", 0.6264, 0.3764, 0.2051], ["Si", 0.6264, 0.8764, 0.2051], ["Si", 0.2486, 0.9986, 0.1648], ["Si", 0.2486, 0.4986, 0.1648], ["Si", 0.7486, 0.9986, 0.1648], ["Si", 0.7486, 0.4986, 0.1648], ["Ge", 0.0014, 0.2514, 0.1648], ["Ge", 0.0014, 0.7514, 0.1648], ["Ge", 0.5014, 0.2514, 0.1648], ["Ge", 0.5014, 0.7514, 0.1648], ["Ge", 0.1264, 0.1236, 0.1236], ["Ge", 0.3736, 0.3764, 0.1236], ["Ge", 0.1264, 0.6236, 0.1236], ["Ge", 0.3736, 0.8764, 0.1236], ["Ge", 0.6264, 0.1236, 0.1236], ["Ge", 0.8736, 0.3764, 0.1236], ["Ge", 0.6264, 0.6236, 0.1236], ["Ge", 0.8736, 0.8764, 0.1236], ["Ge", 0.9962, 0.0049, 0.0819], ["Ge", 0.2533, 0.2509, 0.0802], ["Ge", 0.9974, 0.5018, 0.0814], ["Ge", 0.2459, 0.7491, 0.0809], ["Ge", 0.4952, 0.0013, 0.0812], ["Ge", 0.7508, 0.2559, 0.0813], ["Ge", 0.5064, 0.4885, 0.0797], ["Ge", 0.7415, 0.7581, 0.0834], ["Ge", 0.3712, 0.116, 0.0351], ["Ge", 0.3583, 0.5988, 0.0427], ["Ge", 0.8429, 0.1049, 0.041], ["Ge", 0.8611, 0.6314, 0.0422], ["Si", 0.1191, 0.3726, 0.0413], ["Si", 0.1337, 0.894, 0.0412], ["Si", 0.6416, 0.3754, 0.0336], ["Si", 0.6114, 0.8713, 0.0412], ["Si", 0.2171, 0.039, 0.9879], ["Si", 0.2313, 0.4883, 0.9977], ["Si", 0.7152, 0.9584, 0.9894], ["Si", 0.7204, 0.5515, 0.9967], ["Ge", 0.9939, 0.2277, 0.0081], ["Ge", 0.9729, 0.7918, 0.0071], ["Ge", 0.5475, 0.2042, 0.9963], ["Ge", 0.4848, 0.7261, 0.0053], ["O", 0.8192, 0.1764, 0.773], ["O", 0.7154, 0.0879, 0.6648], ["O", 0.571, 0.227, 0.5319], ["O", 0.5955, 0.6201, 0.9878], ["O", 0.377, 0.1261, 0.4786], ["O", 0.8046, 0.5819, 0.9593], ["O", 0.3229, 0.3912, 0.8822], ["O", 0.2942, 0.1198, 0.9567], ["O", 0.7797, 0.4521, 0.8286], ["O", 0.7181, 0.7108, 0.813], ["O", 0.0776, 0.1012, 0.9832], ["Ta", 0.1416, 0.3814, 0.627], ["Ta", 0.7198, 0.5102, 0.6933], ["O", 0.8914, 0.7416, 0.7549], ["O", 0.4033, 0.5727, 0.7377], ["Ta", 0.185, 0.8929, 0.7156], ["O", 0.5891, 0.0889, 0.7249], ["Hf", 0.7919, 0.3575, 0.7818], ["O", 0.2388, 0.0895, 0.8307], ["O", 0.9875, 0.0575, 0.4563], ["O", 0.9003, 0.1125, 0.9213], ["O", 0.7637, 0.3259, 0.9127], ["O", 0.8257, 0.2767, 0.4454], ["O", 0.1801, 0.8122, 0.8175], ["O", 0.3238, 0.7811, 0.7158], ["Ta", 0.9239, 0.2873, 0.9111], ["O", 0.9278, 0.8893, 0.8217], ["Hf", 0.4742, 0.4486, 0.631], ["O", 0.7276, 0.413, 0.5308], ["O", 0.6062, 0.1539, 0.4315], ["O", 0.7329, 0.983, 0.8143], ["O", 0.2612, 0.8395, 0.4518], ["Hf", 0.3057, 0.2674, 0.9266], ["Hf", 0.7976, 0.7437, 0.931], ["O", 0.1433, 0.2304, 0.899], ["O", 0.277, 0.0205, 0.7324], ["O", 0.7103, 0.6689, 0.8903], ["O", 0.1655, 0.5407, 0.5112], ["O", 0.5259, 0.86, 0.6913], ["O", 0.1208, 0.6376, 0.4301], ["O", 0.6488, 0.0855, 0.9756], ["Hf", 0.2678, 0.6082, 0.6997], ["O", 0.1729, 0.5992, 0.9736], ["O", 0.3839, 0.7648, 0.9654], ["O", 0.1625, 0.5065, 0.7369], ["O", 0.1602, 0.2312, 0.4426], ["O", 0.9926, 0.413, 0.8815], ["O", 0.411, 0.1445, 0.6733], ["O", 0.5066, 0.2679, 0.9481], ["Hf", 0.0782, 0.5287, 0.8455], ["O", 0.1077, 0.4323, 0.5757], ["Hf", 0.4861, 0.7452, 0.7429], ["Hf", 0.0076, 0.4721, 0.5126], ["O", 0.3986, 0.9057, 0.8675], ["O", 0.868, 0.8563, 0.4319], ["O", 0.5557, 0.2823, 0.6245], ["Hf", 0.6566, 0.5702, 0.8468], ["O", 0.0151, 0.5713, 0.7957], ["O", 0.1734, 0.9774, 0.6689], ["Hf", 0.2775, 0.4781, 0.5495], ["O", 0.5394, 0.5366, 0.8008], ["O", 0.1909, 0.2208, 0.6415], ["Hf", 0.4839, 0.7383, 0.5516], ["Ta", 0.7878, 0.8303, 0.7858], ["O", 0.6204, 0.6418, 0.7116], ["O", 0.3584, 0.6257, 0.5623], ["O", 0.8123, 0.9736, 0.7369], ["Hf", 0.8277, 0.033, 0.8649], ["Hf", 0.9985, 0.9734, 0.94], ["O", 0.0083, 0.4319, 0.4535], ["O", 0.2132, 0.7565, 0.8914], ["O", 0.7775, 0.2539, 0.5973], ["O", 0.5576, 0.4081, 0.8662], ["O", 0.1136, 0.7193, 0.7109], ["Hf", 0.3687, 0.9504, 0.4793], ["Hf", 0.4678, 0.2729, 0.4848], ["O", 0.8705, 0.9263, 0.9853], ["Hf", 0.642, 0.1045, 0.7795], ["O", 0.7322, 0.825, 0.665], ["O", 0.0551, 0.1741, 0.7781], ["Hf", 0.9957, 0.6054, 0.7385], ["O", 0.6949, 0.4583, 0.7464], ["O", 0.5485, 0.7842, 0.6023], ["Ta", 0.6812, 0.9426, 0.6983], ["Hf", 0.8497, 0.2309, 0.6489], ["O", 0.6797, 0.1243, 0.8732], ["Hf", 0.5749, 0.2157, 0.6777], ["O", 0.8735, 0.5805, 0.5052], ["O", 0.9663, 0.3119, 0.9628], ["O", 0.0026, 0.6782, 0.8687], ["O", 0.3634, 0.3652, 0.5168], ["O", 0.9293, 0.1832, 0.8533], ["O", 0.7001, 0.656, 0.4419], ["Hf", 0.1164, 0.3486, 0.7596], ["O", 0.4294, 0.1771, 0.8839], ["O", 0.1329, 0.3587, 0.8185], ["Ta", 0.3909, 0.0573, 0.8478], ["O", 0.0703, 0.9706, 0.8835], ["O", 0.6426, 0.8544, 0.7526], ["O", 0.6165, 0.2812, 0.7817], ["O", 0.3767, 0.3749, 0.7956], ["Hf", 0.3413, 0.7486, 0.8444], ["O", 0.5701, 0.4385, 0.4629], ["O", 0.6468, 0.5486, 0.6437], ["O", 0.464, 0.6249, 0.8625], ["O", 0.5105, 0.9265, 0.4486], ["O", 0.9963, 0.2949, 0.5155], ["O", 0.2837, 0.39, 0.9673], ["Ta", 0.0592, 0.8284, 0.8531], ["Hf", 0.5027, 0.4278, 0.7577], ["Ta", 0.948, 0.0869, 0.7446], ["O", 0.1732, 0.5095, 0.6597], ["O", 0.8721, 0.5651, 0.6955], ["O", 0.6829, 0.8531, 0.9563], ["O", 0.5137, 0.3791, 0.6964], ["O", 0.3163, 0.4045, 0.6082], ["O", 0.7416, 0.332, 0.68], ["O", 0.1792, 0.9296, 0.9558], ["Hf", 0.1049, 0.199, 0.8434], ["O", 0.3898, 0.344, 0.4299], ["Hf", 0.7048, 0.5573, 0.4909], ["O", 0.4129, 0.8795, 0.5284], ["Ta", 0.6483, 0.3249, 0.5671], ["O", 0.8624, 0.8921, 0.9008], ["O", 0.6088, 0.6636, 0.5215], ["Hf", 0.2183, 0.7539, 0.9485], ["Ta", 0.3981, 0.4709, 0.8425], ["Ta", 0.2535, 0.1338, 0.6853], ["O", 0.2558, 0.5744, 0.8357], ["O", 0.5449, 0.458, 0.5789], ["Hf", 0.6019, 0.2639, 0.8979], ["O", 0.0037, 0.778, 0.953], ["O", 0.9825, 0.3418, 0.6417], ["O", 0.955, 0.1505, 0.6957], ["O", 0.0469, 0.9482, 0.7427], ["Hf", 0.993, 0.2353, 0.4628], ["O", 0.2144, 0.2561, 0.7204], ["O", 0.4878, 0.0695, 0.805], ["O", 0.4238, 0.7799, 0.7941], ["O", 0.4165, 0.6109, 0.6582], ["Hf", 0.5758, 0.7218, 0.6534], ["O", 0.9465, 0.3949, 0.751]]}, "definitions": "The barrier for holes is the channel's valence edge less the insulator's, and that for electrons is the insulator's conduction edge less the channel's. By our own rule, the glass's valence edge passes over one filled level for every 20 anions, which in oxides usually puts it 0.2 to 0.7 eV under the highest, and with nitrogen can put it further. Its conduction edge passes over up to as many empty levels that are spread over fewer than ten atoms.", "run_times": ["r²SCAN and HSE06 on the channel's crystal in our DFT code (8 atoms): 227 s on 16 vCPUs (AMD EPYC).", "melt, quench and vibrations of the glass with PET-MAD, 6 runs (104 atoms): 1,465 to 3,469 s each on 4 vCPUs (AMD EPYC, Intel Xeon).", "r²SCAN relaxation of the glass in our DFT code, 6 runs (104 atoms): 164 to 480 s each on 16 vCPUs (AMD EPYC).", "levels of the glass in our DFT code, once with HSE06 and twice with dielectric-dependent PBE0, 6 runs (104 atoms): 425 to 805 s each on 16 vCPUs (AMD EPYC, Intel Xeon).", "melt and quench of the insulator on the channel with PET-MAD, 10 runs (230 atoms): 568 to 1,726 s each on 16 vCPUs (AMD EPYC, Intel Xeon).", "r²SCAN relaxation of the stack in our DFT code, 10 runs (230 atoms): 247 to 760 s each on 16 vCPUs (Intel Xeon)."]}